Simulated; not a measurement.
{"formula": "FeGaSbO6", "space_group": "C2/c", "property": "a calculation that gave no result", "of": {"calculation": "the phonons' Boltzmann equation", "settings": {"functional": "r2SCAN+U", "temperature": 300, "grain": 100}}, "method": {"name": "the phonons' Boltzmann equation, for the crystal as relaxed in r²SCAN+U (U = 2.5 eV on Fe)", "program": "dft"}, "notes": ["The remaining notes are on the crystal's structure and ground state.", "In our tests on oxides, the gap in r²SCAN with a U missed measured ones by 0.5 eV on average, and was about as often too wide as too narrow.", "r²SCAN+U can choose the wrong magnetic order, or give one to a crystal that really has none."], "structure": {"cell": {"a": 5.164, "b": 8.762, "c": 8.552, "beta": 94.08}, "sites": [["Fe", "4a", 0, 0, 0], ["Ga", "4e", 0, 0.3281, 0.25], ["Sb", "4e", 0, 0.672, 0.25], ["O", "8f", 0.1356, 0.4998, 0.1171], ["O", "8f", 0.1625, 0.1663, 0.1312], ["O", "8f", 0.1655, 0.1657, 0.6324]], "relaxed_in": "r²SCAN+U (U = 2.5 eV on Fe)", "starting_structure": "a calculated one from the Alexandria database"}, "ground_state": {"method": "r²SCAN+U", "program": "dft", "energy_above_hull_meV_per_atom": 178, "magnetic_order": "ferrimagnetic"}, "notes_on_the_results": {"notes": ["The conductivity isn't settled, since in 2 of the first 2 pairs of displaced supercells the electrons settled with other magnetic moments than the crystal's at rest.", "The remaining notes are on the crystal's structure and ground state.", "The crystal's relaxation began in space group P-31c with 18 atoms in the primitive cell, and didn't keep that symmetry."]}, "run_times": {"this_calculation": ["Drawing of randomly displaced supercells: 4 s on 4 vCPUs (AMD EPYC).", "r²SCAN+U single point, 4 runs (spin-polarised): from 44 s (108 atoms, 2×2×2 k-mesh) to 1.7 min (180 atoms, 4 k-points) on 16 vCPUs (AMD EPYC), summing to 4.9 min.", "Together these used 79 vCPU-minutes."]}}